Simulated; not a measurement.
{"formula": "Sr2AgAu4Sb3", "space_group": "P-4m2", "property": "relaxed structure and formation energy", "method": {"name": "r²SCAN+rVV10", "program": "dft"}, "notes": ["A learned potential took the relaxation's first steps, and DFT finished it. No distortion of lower symmetry was looked for, except any that an order of spins or orbitals brings, so the crystal may be unstable against one.", "The values with spin–orbit coupling rest on a further run, with no atom moved. All the others leave it out.", "The hull is built from a list of measured and predicted phases of these elements, in the same method. Most of those were relaxed by a learned potential and then loosely by DFT, which in a few left the potential's cell as it was.", "In our tests the cohesive energies of 22 transition metals missed by 0.4 eV per atom on average, and a compound carries its elements' errors in proportion.", "The states at the Fermi level are averaged over about 0.1 eV.", "A label such as Au1 counts that element's sites, in the structure's order.", "The formation energy is relative to fcc Sr (ferromagnetic in r²SCAN+rVV10, unlike the real metal; the moments lower that metal by about 8 meV per Sr atom), fcc Ag, fcc Au and rhombohedral Sb.", "Our list of phases has no other structure of this formula, so none was compared."], "values": {"formation_energy_eV_per_atom": -0.552, "energy_above_hull_meV_per_atom": 74, "cohesive_energy_eV_per_atom": 3.62, "band_gap_eV": 0.0, "states_at_fermi_level_per_eV_per_atom": 0.32, "unenhanced_sommerfeld_coefficient_mJ_per_K2_per_mol_of_atoms": 0.76, "density_g_per_cm3": 9.79, "volume_Å3_per_atom": 24.35, "magnetic_order": "none", "formation_energy_with_spin_orbit_eV_per_atom": -0.554, "band_gap_with_spin_orbit_eV": 0.0, "states_at_fermi_level_with_spin_orbit_per_eV_per_atom": 0.33, "dimensions_of_bonding": 3, "is_polar": false, "nearest_neighbours_Å": {"Au–Sb": 2.64, "Ag–Au": 2.77, "Sr–Sb": 3.49}, "neighbours": {"Sr": "6 Sb (4 at 3.49 and 2 at 3.72 Å), 8 Au (4 at 3.53 and 4 at 3.65 Å) and 2 Ag at 3.72 Å [1 more Sb at 4.41 Å]", "Ag": "4 Au at 2.77 Å, 4 Sb at 3.25 Å and 4 Sr at 3.72 Å [distorted cuboctahedron]", "Au1 and Au2": "4 Sb at 2.78 Å, 4 Au at 3.25 Å and 4 Sr at 3.65 Å", "Au3": "3 Sb (1 at 2.64 and 2 at 2.77 Å), 2 Ag at 2.77 Å and 4 Sr at 3.53 Å", "Sb1": "4 Au at 2.77 Å, 4 Ag at 3.25 Å and 4 Sr at 3.72 Å [distorted cuboctahedron]", "Sb2": "5 Au (1 at 2.64 and 4 at 2.78 Å) and 4 Sr at 3.49 Å"}, "lowest_mixture_of_other_formulas": [{"formula": "SrAuSb", "space_group": "P6_3/mmc", "share_of_atoms": 0.6, "formation_energy_eV_per_atom": -1.002}, {"formula": "AgAu", "space_group": "P4/mmm", "share_of_atoms": 0.15, "formation_energy_eV_per_atom": -0.078, "structure_is_by_analogy": true}, {"formula": "AuSb2", "space_group": "Pa-3", "share_of_atoms": 0.15, "formation_energy_eV_per_atom": -0.055, "structure_is_from": "the Materials Project"}, {"formula": "AgAu3", "space_group": "Pm-3m", "share_of_atoms": 0.1, "formation_energy_eV_per_atom": -0.059, "structure_is_from": "the Materials Project"}], "energy_above_that_mixture_meV_per_atom": 74}, "structure": {"cell": {"a": 4.596, "c": 11.529}, "sites": [["Sr", "2g", 0, 0.5, 0.2535], ["Ag", "1a", 0, 0, 0], ["Au", "1c", 0.5, 0.5, 0.5], ["Au", "1d", 0, 0, 0.5], ["Au", "2g", 0, 0.5, 0.8651], ["Sb", "1b", 0.5, 0.5, 0], ["Sb", "2g", 0, 0.5, 0.6361]], "relaxed_in": "r²SCAN+rVV10", "before_relaxation": {"source": "a calculated one from the Alexandria database", "space_group": "P-4m2", "cell": {"a": 4.705, "c": 11.525}, "sites": [["Sr", "2g", 0, 0.5, 0.256], ["Ag", "1a", 0, 0, 0], ["Au", "1c", 0.5, 0.5, 0.5], ["Au", "1d", 0, 0, 0.5], ["Au", "2g", 0, 0.5, 0.8664], ["Sb", "1b", 0.5, 0.5, 0], ["Sb", "2g", 0, 0.5, 0.6344]]}}, "notes_on_the_results": {"notes": ["No lower state came from starting with parallel spins."], "on_the_method": {"known_error": "On compounds with a large volume per atom in our tests, it missed measured formation enthalpies by 0.06 eV per atom and volumes by 1.7% on average. Its competing phases and elements may have used any of our builds. Put on one zero, their energies agreed within 0.13 meV per atom in nine of ten, but about one magnetic run in fifty ended in another state."}}, "run_times": {"relaxation_and_ground_state": ["The learned potential PET-MAD, first guess at the structure, which DFT may not use (10 atoms): 20 s on 4 vCPUs (AMD EPYC).", "r²SCAN+rVV10 single point, 5 runs (10 atoms): from 11 s (128 k-points, light settings) to 23 s (384 k-points) on 4 vCPUs (AMD EPYC), summing to 88 s.", "r²SCAN+rVV10 relaxation, 2 runs (10 atoms, 5 steps): 14 s (144 k-points) and 23 s (384 k-points) on 16 vCPUs (AMD EPYC).", "r²SCAN+rVV10 single point with band energies (10 atoms, 196 k-points, bands at 101 k-points): 15 s on 16 vCPUs (AMD EPYC).", "r²SCAN+rVV10 single point with density of states (10 atoms, 147 k-points, 1,176-point k-mesh for the density of states): 16 s on 16 vCPUs (AMD EPYC).", "r²SCAN+rVV10+SOC single point with density of states (10 atoms, 147 k-points, 1,176-point k-mesh for the density of states): 62 s on 16 vCPUs (AMD EPYC).", "Together these used 42 vCPU-minutes."]}}